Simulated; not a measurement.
{"formula": "BaRh(BO3)2", "space_group": "R-3", "property": "Bader charges", "method": {"name": "r²SCAN, with Bader's analysis of the density", "program": "our DFT code", "known_error": "In our tests on over 100 crystals, our DFT code's and VASP's mean charges of an element differed by 0.01 e in the median, and by about 0.3 e at most, in perchlorates, where our DFT code's match a calculation with all the electrons."}, "notes": ["Sites are numbered by element in the order of the structure's list, and are given only where an element's atoms differ by 0.05 e or more.", "A range is over the atoms of one site, which the magnetic order or its distortion makes unlike.", "A Bader charge is not an oxidation state: in a salt it's usually smaller, and in an alloy it also counts how the atoms share the space.", "Our own script averages the atoms' charges, and gives any maximum of the density on a bond between two like atoms of a non-metal or metalloid to those atoms.", "The remaining notes are on the crystal's structure and ground state.", "r²SCAN can choose the wrong magnetic order, or give one to a crystal that really has none."], "caution": "The crystal's structure or ground state is in some doubt; see the notes after the results.", "values": {"mean_charges_e": {"Ba": 1.69, "Rh": 1.77, "B": 2.4, "O": -1.38}, "charges_of_unlike_sites_e": {"O": {"from": -1.41, "to": -1.33}}, "mean_basin_volumes_Å3": {"Ba": 24.3, "Rh": 10.8, "B": 1.7, "O": 14.2}}, "structure": {"cell": {"a": 4.943, "c": 17.58}, "sites": [["Ba", "3a", 0, 0, 0], ["Rh", "3b", 0, 0, 0.5], ["B", "6c", 0, 0, 0.2264], ["O", "18f", 0.0306, 0.4253, 0.899]], "relaxed_in": "r²SCAN", "starting_structure": "a calculated one from the Alexandria database"}, "ground_state": {"method": "r²SCAN", "program": "our DFT code", "energy_above_hull_meV_per_atom": 94, "magnetic_order": "antiferromagnetic"}, "notes_on_the_results": {"notes": ["The remaining notes are on the crystal's structure and ground state.", "A distortion to a lower symmetry strains the crystal by up to 2.3% and shifts atoms by up to 0.07 Å, which is averaged out in the structure that is given.", "Without a U, the gap in r²SCAN of a compound with moments on an open d shell can be several times too narrow.", "The ground state leaves out spin–orbit coupling, which is strong on Rh, and can change or remove the moments, and with them the order and any gap."]}, "run_times": {"this_property": ["Our DFT code, r²SCAN single point with Bader charges (20 atoms, 400 k-points, spin-polarised): 59 s on 16 vCPUs (AMD EPYC)."]}}